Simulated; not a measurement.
{"formula": "NbNi12Al3", "space_group": "P4/mmm", "property": "magnetic ground state among collinear orders", "method": {"name": "r²SCAN", "program": "dft", "known_error": "On metals of V to Ni other than oxides and halides in our tests, it told rightly whether a magnet has a net moment or is an antiferromagnet in 82 of 96, made strong magnets' net moments 14% too large on average, and gave moments to 13 of 22 that have no magnetic order. Its competing phases and elements may have used any of our builds. Put on one zero, their energies agreed within 0.13 meV per atom in nine of ten, but about one magnetic run in fifty ended in another state."}, "notes": ["The moments are spins alone, and a site's is that within a sphere whose radius is about 0.4 of its atom's shortest bond.", "A label such as Ni2 counts that element's sites, in the structure's order.", "Moments that are too large can reverse the polarisation's sign, as they do in iron.", "In our tests r²SCAN made most magnetic metals' net moments too large, a few by over half. A weak moment can be several times too large, and even a large one may not be real."], "caution": "Some of these results are doubtful; see the notes after them.", "values": {"magnetic_order": "ferromagnetic", "kind_of_order_is_decided_in_this_method": false, "net_moment_μB_per_formula_unit": 1.68, "magnetisation_T": 0.11, "site_moments_μB": {"Ni2": 0.42, "Ni3": 0.16, "Ni4": 0.03, "Ni5": 0.31, "Al1": -0.03}, "spin_polarisation_at_fermi_level_percent": -65, "list_of_orders": [{"order": "parallel spins", "energy_meV_per_magnetic_atom": 0}, {"order": "spins opposed in 1/5 of the Ni3–Ni3 pairs at 7.14 Å", "energy_meV_per_magnetic_atom": 0.6}, {"order": "no moments", "energy_meV_per_magnetic_atom": 23}]}, "structure": {"cell": {"a": 3.567, "c": 14.105}, "sites": [["Nb", "1a", 0, 0, 0], ["Ni", "1c", 0.5, 0.5, 0], ["Ni", "1d", 0.5, 0.5, 0.5], ["Ni", "2h", 0.5, 0.5, 0.2533], ["Ni", "4i", 0, 0.5, 0.1294], ["Ni", "4i", 0, 0.5, 0.3771], ["Al", "1b", 0, 0, 0.5], ["Al", "2g", 0, 0, 0.2557]], "relaxed_in": "r²SCAN", "starting_structure": "a calculated one, made by putting other elements into a structure from the Materials Project or the Crystallography Open Database and relaxing it with the learned potential PET-OMat"}, "ground_state": {"method": "r²SCAN", "program": "dft", "energy_above_hull_meV_per_atom": 1}, "notes_on_the_results": {"notes": ["By their coarse meshes of k-points, the list's energies can be several meV off.", "The polarisation is averaged over about 0.1 eV, and is negative since it favours the minority spin.", "The magnetic order is undecided, since the lowest states are too close to rank with confidence. One of them has opposed spins and no net moment, and the values are for another. DFT often gives a metal weak moments that the real one lacks, so this one's may not be real.", "This is the lowest state found from 42 collinear starts. The list's distances and energies, per magnetic atom, are from rougher runs with fewer k-points, on the structure relaxed from parallel spins. With the full k-points, and relaxed only where that promised a gain, the best other state lies 0.2 meV per magnetic atom higher. The atoms that count as magnetic here are 5/12 of the Ni."]}}